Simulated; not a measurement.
{"material": "amorphous Si₈₈K₁₂ oxide", "nominal_atomic_percent": {"K": 4.26, "O": 64.54, "Si": 31.21}, "how_its_cells_were_made": "The learned potential PET-MAD-S 1.6 cooled 6 melts of about 100 atoms (starting temperature 4000 to 4500 K) at 89 to 99 K/ps, with its pressure corrected to DFT's, to 45% of their starting temperature, and then to 300 K in a few ps. VASP, in r²SCAN+rVV10 without spin, then relaxed each glass's atoms and volume at 0 K. Springs kept the hot anions from pairing. So fast a quench leaves more disorder than a real glass has, and the composition may really crystallise or unmix.", "cells": 6, "density": {"method": "The volume that VASP's r²SCAN+rVV10 gave after the learned potential's quench.", "known_error": "It was 4% from the measured density (root mean square) in 45 oxide glasses and dense films.", "caution": "Some of these results are doubtful; see the notes after them.", "g_per_cm3": 2.22, "notes_on_the_results": {"caution": ["In cell 4, 10% of the volume lies over 2.2 Å from any atom, where another cell of this glass has 4%. Such holes can put the density, the conductivity and the dielectric constants far under a dense film's."]}}, "thermal_conductivity": {"method": "Calculated by the harmonic theory of Allen and Feldman, in r²SCAN+rVV10 without spin, by our plane-wave PAW DFT code. That relaxed each cell's atoms again at its volume, to 0.003 eV/Å, and found its force constants by perturbation theory, at 500 eV and Γ. They were interpolated to 4×4×4 wavevectors, with the long-ranged forces of the Born charges. A mode's diffusivity sums its couplings to the others by the heat flux, and we gave that sum's delta function a Gaussian's standard deviation of 1.4 to 1.5 meV, which is four spacings of the lower half of the modes. The modes have Bose–Einstein statistics, and the structure is frozen at every temperature. Anharmonicity, the long free paths of sound waves, any electrons' heat and a film's interfaces are left out.", "known_error": "It usually reads low, and it failed its check on films. For about 55 bulk oxide glasses at room temperature, it gave a median 0.8 of the measured value, and 0.65 to 1.1 for eight in ten. About a quarter of those were measured as diffusivities, which we multiplied by our own heat capacities. For 19 oxide and nitride films the median was 0.8 too, but that range was 0.5 to 1.6, and it predicted the changes between one laboratory's films no better than assuming none. In–Zn and In–Ga–Zn oxides read 0.45 to 0.75, and no oxide of Hf or Zr could be checked. Other temperatures are nearly unchecked, and the cold values can be much lower still, as Si₃N₄'s was at 100 K.", "numerical_tests": "In tests on three to fourteen oxide cells each, other k-points, a higher cutoff or HSE06 moved the value at 300 K by under 2%. Twice the atoms moved Al₂O₃'s by 2%, and SiO₂'s by −1 ± 8%. VASP's force constants, with our own sum, agreed within 3% in two cells.", "at_300_k_w_per_m_k": 0.822, "its_standard_error_over_the_cells": 0.03, "by_cell_at_300_k_w_per_m_k": {"1": 0.801, "2": 0.897, "3": 0.852, "4": 0.753, "5": 0.884, "6": 0.747}, "thermal_diffusivity_at_300_k_mm2_per_s": 0.507, "by_temperature_w_per_m_k": {"100 K": 0.417, "150 K": 0.574, "200 K": 0.684, "250 K": 0.763, "300 K": 0.822, "400 K": 0.905, "500 K": 0.957, "600 K": 0.991}}, "minimum_thermal_conductivity": {"method": "Cahill and Pohl's formula, for comparison, with the speeds of sound from Voigt's averages of VASP's r²SCAN+rVV10 elastic constants. For those a learned potential proposed how the ions follow a strain.", "known_error": "For about 75 oxides and nitrides, the value at 300 K was a median 1.0 times the measured one, and 0.7 to 1.6 for eight in ten. Such cells' Young's moduli average about a fifth under the measured ones, so the speeds are probably a tenth low.", "longitudinal_and_transverse_speeds_km_per_s": [5.39, 3.21], "at_300_k_w_per_m_k": 0.94, "at_high_temperature_w_per_m_k": 1.1}, "thermodynamics": {"method": "Our harmonic sums over the same r²SCAN+rVV10 modes of our DFT code, at constant volume.", "known_error": "They weren't checked against measurements. They leave out anharmonicity, expansion, the glass transition and the configurational entropy.", "heat_capacity_j_per_g_k": {"100 K": 0.286, "150 K": 0.429, "200 K": 0.548, "250 K": 0.648, "300 K": 0.732, "400 K": 0.861, "500 K": 0.95, "600 K": 1.01}, "vibrational_entropy_at_300_k_j_per_k_and_mole_of_atoms": 15.7, "zero_point_energy_mev_per_atom": 100.0}, "vibrations": {"method": "Our sums over the same harmonic r²SCAN+rVV10 modes and Allen–Feldman diffusivities of our DFT code, with the cells pooled. A participation ratio is 1 where all atoms share a mode's energy equally.", "known_error": "They weren't checked against measurements. In four cells of various glasses, VASP's wavenumbers agreed within about 5 cm⁻¹ (root mean square). So small a cell describes the lowest band poorly, and overstates a localised mode's participation ratio.", "columns": ["per cent of the modes", "their mean diffusivity in mm²/s", "per cent of the conductivity at 300 K", "their mean participation ratio at Γ", "per cent of the infrared intensity at Γ, by the Born charges of every cell"], "by_wavenumber_per_cm": {"0 to 100": [8.7, 0.713, 19.8, 0.25, 0.4], "100 to 200": [12.1, 0.728, 27.2, 0.41, 0.6], "200 to 300": [11.1, 0.583, 18.7, 0.48, 0.8], "300 to 400": [12.9, 0.464, 15.5, 0.48, 3.4], "400 to 500": [11.7, 0.339, 9.0, 0.46, 11.6], "500 to 600": [5.0, 0.255, 2.4, 0.39, 2.6], "600 to 700": [4.5, 0.367, 2.5, 0.39, 2.6], "700 to 800": [6.7, 0.278, 2.3, 0.28, 4.4], "800 to 900": [5.9, 0.15, 0.9, 0.21, 4.6], "900 to 1000": [3.0, 0.055, 0.1, 0.08, 11.3], "1000 to 1100": [8.4, 0.152, 0.7, 0.2, 42.4], "1100 to 1200": [7.6, 0.255, 0.8, 0.23, 12.0], "1200 to 1300": [2.4, 0.223, 0.2, 0.11, 3.4]}}, "dielectric_response": {"method": "Perturbation theory in r²SCAN+rVV10 by our DFT code, on a shifted 2×2×2 mesh, with the ions' part from the harmonic modes at Γ. One soft mode can dominate that part in a cell, so these are medians over every cell.", "known_error": "These weren't themselves checked against measurements. In 356 oxide cells both constants were a median 2% above those of a method in VASP, whose static constant erred by about 25% against measured oxides. That one was 1.6 to 1.8 times too high for five of nine films with much La or Zr, and only 0.4 to 0.6 of the four highest measured constants, those of Nb₂O₅, SrTa₂O₆, LaLuO₃ and a bismuth borate.", "electronic_dielectric_constant": 2.13, "static_dielectric_constant": 4.72, "mean_born_charges_e": {"K": 1.17, "O": -1.6, "Si": 3.14}}, "run_times": ["r²SCAN+rVV10 relaxation, perturbation theory with a field and Allen–Feldman sums in our DFT code, 6 runs (99 to 102 atoms): 400 to 618 s each on 16 vCPUs (AMD EPYC)."]}